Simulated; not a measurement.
{"formula": "WP2O7", "space_group": "Pa-3", "property": "electric field gradients and quadrupole couplings", "method": {"name": "r²SCAN+U (U = 3 eV on W)", "program": "dft", "known_error": "In our tests on 74 crystals, none a known magnet or with a U, 83 quadrupole couplings lay typically 10% from the measured ones, but small ones can be far off, and in four salts with nearly degenerate d orbitals Fe's Mössbauer splittings were mostly 1.6 to 3 times too large."}, "notes": ["The gradients are for atoms at rest. Vzz is the tensor's principal value of largest size. A coupling is the size of eQVzz/h, for the isotope's tabulated quadrupole moment Q (Stone, IAEA, INDC(NDS)-0833, 2021). A site's number counts its element's sites in the structure's order.", "Spin–orbit coupling is left out, which can move the gradients at and beside W. In our tests it moved some heavy elements' by next to nothing, and Bi's in Bi₂Se₃ by over half.", "We haven't compared a gradient at W with measurement, so the known error doesn't cover it.", "The gradients are those of the magnetic state, whose order, uneven filling of the orbitals or slight distortion can give a site a gradient or an asymmetry that the structure's symmetry forbids. Where it makes a site's atoms differ, the largest is given. An NQR line leaves out the hyperfine field of that order, which would split it.", "The remaining notes are on the crystal's structure and ground state.", "A real form can lie above another if it is made at high pressure or temperature. DFT can also misrank two forms, as r²SCAN puts rutile above anatase, and hcp Co above bcc.", "The gap in r²SCAN+U may be too narrow, but a U on Mo or W can also open a gap in a crystal that is really a metal.", "The magnetic orders were compared without spin–orbit coupling, which is strong on W, and can change which is lowest.", "r²SCAN+U can choose the wrong magnetic order, or give one to a crystal that really has none."], "caution": "The crystal's structure or ground state is in some doubt; see the notes after the results.", "values": {"sites": {"W": {"Vzz_1e21_V_per_m2": 31.6, "asymmetry": 0.07}, "P": {"Vzz_1e21_V_per_m2": 4.9, "asymmetry": 0.0}, "O1": {"Vzz_1e21_V_per_m2": 16.3, "asymmetry": 0.0, "Vzz_axis": "along ⟨111⟩ (towards a neighbouring P)", "isotope": "17O", "quadrupole_coupling_size_MHz": 10.1, "highest_NQR_line_MHz": 3.02}, "O2": {"Vzz_1e21_V_per_m2": 11.4, "asymmetry": 0.11, "Vzz_axis": "towards a neighbouring P", "isotope": "17O", "quadrupole_coupling_size_MHz": 7.04, "highest_NQR_line_MHz": 2.11}}}, "structure": {"cell": {"a": 8.292}, "sites": [["W", "4a", 0, 0, 0], ["P", "8c", 0.39, 0.39, 0.39], ["O", "4b", 0.5, 0.5, 0.5], ["O", "24d", 0.0547, 0.7183, 0.4094]], "relaxed_in": "r²SCAN+U (U = 3 eV on W)", "starting_structure": "a calculated one from the Materials Project"}, "ground_state": {"method": "r²SCAN+U", "program": "dft", "energy_above_hull_meV_per_atom": 38, "magnetic_order": "antiferromagnetic"}, "notes_on_the_results": {"notes": ["By Löwdin's projections, O1's p orbital along the axis of Vzz holds 1.49 electrons, and the two across it 1.84 each on average; O2's p orbital along the axis of Vzz holds 1.54 electrons, and the two across it 1.79 each on average. These counts move charge from anions to cations, so they compare only between sites with like neighbours, and to about 0.03 electron. In our tests such counts followed large changes of a gradient, but not always those of about 10%.", "The remaining notes are on the crystal's structure and ground state.", "The crystal lies 38 meV per atom above another structure of this formula, one from the Materials Project in space group P2_1.", "The electrons with a U may settle in several states, and this is the lowest that a search found in this cell."]}, "run_times": {"this_property": ["r²SCAN+U single point with electric field gradients (40 atoms, 5×5×5 k-mesh, spin-polarised): 66 s on 16 vCPUs (AMD EPYC).", "r²SCAN+U single point (40 atoms, 5×5×5 k-mesh, spin-polarised): 1.7 min on 16 vCPUs (AMD EPYC).", "Together these used 45 vCPU-minutes."]}}